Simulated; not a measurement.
{"film": "amorphous Ga–Zn oxide (Ga:Zn = 2:1)", "defect": "one added H", "series": "Added H atoms in amorphous Ga–Zn oxide (Ga:Zn = 2:1), from site to site", "method": "Plane-wave PAW DFT in our DFT code, at the one k-point (¼, ¼, ¼) and at the film's own fixed lattice. r²SCAN found the structures, with the middle of a smooth cutoff at 330 eV in the searches and then at 540 eV. HSE06, DD-PBE0 and HISS are single points at those structures, at 510 eV. DD-PBE0 has 1/ε∞ = 0.313 of exact exchange, by the film's calculated ε∞, and HISS is a double range-separated hybrid. An even number of electrons was relaxed without spin, and then tested for a lower magnetic state in r²SCAN, but in the hybrids only at saddles with a narrow gap. \"HSE06, relaxed\" is no single point, but has each structure converged again in HSE06. At each charge DFT relaxed starting structures about the site, and for a full shell that stayed there a learned potential proposed more. The lowest form at the site was taken, which needn't be the lowest in the cell. Where hops were searched, it then settled, step by step, into any lower minimum that it reaches with its electrons kept, either over less than 0.2 eV or, if that minimum is no hop away, by a way no higher than its lowest hop. Values are for the settled form unless they say otherwise. H was searched throughout one sphere, of radius 3.5 Å about an O, so its forms lie at different places. At +1 it's a hydroxyl. At −1 it was searched as H⁻ on metal, and separately as a hydroxyl beside two electrons that metals trap within 4.2 Å of the H, and a level takes the lower of those in each method unless it says otherwise. That second search mostly began by drawing two metals together as the O between them made way. It had no learned potential, hops or settling, so how fast its form arises is unknown, and charge 0 wasn't started from it. A formation energy has the Fermi level at the conduction edge, counts O from ½O₂ and H from ½H₂ at rest, and has Kumagai and Oba's correction for a charge's images. A level (q/q′) is the Fermi level at which those charges tie. Levels are counted from the same method's conduction edge in the perfect cell, with its atoms at rest, so a negative one is in the gap and a positive one in the band. That edge is at Γ, from a 2×2×2 mesh. Electrons that spread over more than a quarter of the atoms are the band's, and give no value. Atoms' shares and charges, lengths and harmonic wavenumbers are r²SCAN's. A free energy adds the ideal gas and three modes for each atom that comes or goes, and no other change in the film's vibrations or edges. To see whether the glass itself had relaxed, each full shell's form was undone, with any missing O put back in the best of up to 25 holes. A form one hop away wasn't, and may include such a gain. It's the end of one of the lowest few hops, and others may end lower. In, Ga and Zn count as bonded to O within 2.65, 2.35 and 2.5 Å, and to H within 2.45, 2.2 and 2.25. A bond to O is broken or made if it passes that by 0.15 Å on both sides. Coordinates are in Å from the O, the vacant site, the H or the middle of two H.", "film's_making": "The film is modelled by 8 cubic, periodic and stoichiometric cells of 168 atoms, with no surface and no hydrogen of their own. A learned potential cooled each from a melt, at 10 K/ps from 1,900 to 700 K, at no pressure. r²SCAN relaxed the cells to zero pressure, though a cube keeps a shear stress of about 1 GPa, and aged them: it put a vacancy (neutral, and +2) or a proton at each O, or a hydride beside each metal atom, relaxed, undid that and relaxed again, and kept any form that was over 0.04 eV lower with no O–O or metal–metal bond. A wider search can still find lower ones. A sputtered or ALD film isn't made so, and its structure may differ.", "known_errors": "At 34 sites r²SCAN's search was repeated with twice the effort and another seed. Of their 60 forms, 49 kept their energy within 0.05 eV. Seven came out lower, by up to 0.4 eV (about 30% of r²SCAN's gap), and four higher, by up to 0.75. Forms in five compositions were relaxed again in cells eight times as large, in r²SCAN at the lower cutoff and with no new search. Some bare vacancies then gave their electrons to the band, and fell by 0.4 to 1.5 eV (30% of r²SCAN's gap or more), so the small cell can hold forms that a film wouldn't. They were all three neutral ones whose filled level lay within 0.3 eV of the conduction edge, three of 13 from there to 0.7, and seven of nine at +1 within 0.6, but none of 13 deeper forms. With electrons kept at the defect, 39 levels moved by 0.05 eV (root mean square; 4% of that gap), and 81 formation energies by 0.06, but 20 others, in which more than five atoms move over 0.5 Å, by 0.18 (15%). At the same structures, 16 r²SCAN levels differed in VASP by 0.04 eV, and 40 formation energies by 0.07 (root mean squares; 3 and 5% of the gap). From each method's conduction edge, 29 levels lay on average 0.57 eV higher in r²SCAN than in the RPA with G₀W₀'s edge, and 0.40 higher in HSE06 (19 and 14% of G₀W₀'s gap). DD-PBE0's and HISS's differed from the RPA's by 2 and 5% of it (root mean squares), though their gaps are 17% wider. Those tests were made before the hydroxyl was searched at −1. With about twice the starts its energy stayed within 0.05 eV at 17 of 24 sites, fell at six, by up to 0.3 eV (about 25% of r²SCAN's gap), and rose at one, by 0.4. A site then also starts from the whole cell's other minima, which lowered about one in eight, by a median of 0.3 eV and up to 1.2. Others may be missed by as much. In cells eight times as large, 20 forms with two electrons trapped beside one H were relaxed again too. Five of the nine whose filled level lay over r²SCAN's conduction edge or within 0.3 eV of it gave them to the band, but none of 11 deeper ones. With their electrons kept, their levels moved by 0.05 eV (root mean square; 3% of r²SCAN's gap). With the hydroxyl, 13 r²SCAN levels differed in VASP by 0.02 eV (2% of the gap), and 11 lay on average 0.57 eV over the RPA's, HSE06's 0.36 over, DD-PBE0's 0.04 under and HISS's 0.06 over (19, 12, 1 and 2% of G₀W₀'s gap). The correction for images puts its whole charge at the H, which by a model of two point charges lowers its level by about 0.02 eV.", "lab_check": "We found no measured thermodynamic level or formation energy of this defect in an amorphous film, so those and their trends with composition are unchecked. r²SCAN and HSE06 make H a shallow donor in crystalline ZnO, In₂O₃ and β-Ga₂O₃, as H or muonium is observed to be, while DD-PBE0 and HISS put its (+1/−1) level 0.3 eV under β-Ga₂O₃'s conduction edge. In dense amorphous InGaZnO₄ each method makes the lowest H⁺ stabler than the lowest H⁻ up to the conduction edge, in all eight cells, and in HSE06 no neutral atom was stable at any of 58 sites, as measured carriers and muons imply. A hydroxyl beside two trapped electrons, which was searched after that check, is stabler than the cell's lowest H⁺ at the edge in one of them in DD-PBE0 and HISS, and in none in r²SCAN or HSE06. With no bar set, H⁻'s filled level there (at the 50 or so sites where it stood out from the valence band) was on average 27% shallower in HSE06 than a measured state that grows with H but may be OH's, and 3 to 6% deeper in HISS and DD-PBE0. Five of hydrogen's harmonic wavenumbers in crystalline ZnO and In₂O₃ were 5.3% from measured ones in r²SCAN (root mean square, with the stretches' anharmonicity taken out), which just misses our bar of 5%. HSE06's gap of amorphous InGaZnO₄ is 21% under measured ones, and DD-PBE0's and HISS's are 8 to 9% over.", "cell": {"atoms": "Ga48 Zn24 O96", "side_Å": 12.69, "film's_density_g/cm³": 5.08}, "site": "cell 3, site 101, an O that was chosen at random, apart from its cell's others", "cell's_gap_eV": {"r²SCAN": 1.63, "HSE06": 2.83, "DD-PBE0": 4.18, "HISS": 3.8, "HSE06, relaxed": 2.89}, "calculated_static_permittivity_in_the_correction": 10.4, "charges": [{"charge": "+1", "starting_structures": "60, of which 17 went to another place or bonding", "hydrogen_is": "a hydroxyl", "hydrogen": [{"nearest_O_Å": 0.99, "next_O_Å": 1.78, "between_those_O_Å": 2.71, "nearest_O's_metals": "Ga at 1.92 Å (4 O), Ga at 1.94 Å (5 O)", "Bader_charge_e": 0.63}], "from_the_chosen_site_Å": 3.03, "film's_change": {"furthest_move": "Zn by 1.36 Å", "move_over_0.5_Å": "4 Zn and 4 O", "bonds_broken": "6 Zn–O", "bonds_made": "6 Zn–O"}, "atoms_within_3.5_Å_xyz": "H 0.00 0.00 0.00; O 0.35 0.82 -0.43; O -1.16 -1.31 0.32; Ga 2.14 0.41 -1.01; Ga -1.16 1.59 -1.37; O -0.58 0.60 2.34; O 2.17 -1.34 -0.55; Ga -1.74 -1.43 -1.37; O -1.97 2.06 0.39; Ga -0.57 2.31 1.63; Ga 0.68 -0.69 2.73; O -0.27 -1.52 -2.53; O -2.48 0.23 -1.79; Zn -2.46 0.49 1.87; O 2.28 0.00 2.26; Ga -1.33 -2.73 1.39; O -0.34 1.30 -3.11", "H's_wavenumbers_cm⁻¹": [3248, 1194, 842], "formation_energy_eV": {"r²SCAN": -0.24, "HSE06": 0.02, "DD-PBE0": 0.56, "HISS": 0.34, "HSE06, relaxed": 0.04}, "of_which_the_images'_correction_in_r²SCAN_eV": 0.08, "a_lower_form_one_hop_away": {"hop": "the proton moves to another O", "barrier_in_r²SCAN_eV": 0.4, "formation_energy_eV": {"r²SCAN": -0.32, "HSE06": -0.11, "DD-PBE0": 0.41, "HISS": 0.16, "HSE06, relaxed": -0.09}}}, {"charge": "0", "searched_without": "any start from the hydroxyl beside trapped electrons, which with one electron may be a form too, and the lowest", "starting_structures": "2, of which 1 trapped their charge elsewhere in the film and 1 gave electrons to the conduction band", "no_form": "r²SCAN found none here, and the hybrids weren't tried."}, {"charge": "−1", "searched_as": "H⁻ on metal", "starting_structures": "45, of which 6 went to another place or bonding and 5 gave electrons to the conduction band", "hydrogen_is": "H on metal", "hydrogen": [{"nearest_O_Å": 2.352, "its_metals": "Ga at 1.56 Å (3 O), Ga at 2.04 Å (4 O)", "Bader_charge_e": -0.44}], "from_the_chosen_site_Å": 2.72, "film's_change": {"furthest_move": "O by 1.09 Å", "move_over_0.5_Å": "1 O", "bonds_broken": "1 Ga–O", "bonds_made": "2 Ga–O"}, "atoms_within_3.5_Å_xyz": "H 0.00 0.00 0.00; Ga -0.93 -1.20 -0.35; Ga 0.94 0.73 1.65; O 0.48 1.67 -1.59; O 0.30 -0.89 2.25; Ga -0.75 2.37 -0.45; O 2.40 0.79 0.49; O 0.12 2.35 1.21; O -1.56 -0.79 -2.04; O 0.15 -2.81 -0.09; O -2.36 -1.38 0.80; O -2.44 1.57 -0.68; Ga 2.24 1.88 -1.02; Zn -1.63 -1.43 2.62; O 2.92 -1.46 -1.14; Ga 1.63 -2.76 -1.36", "H's_wavenumbers_cm⁻¹": [1955, 927, 548], "formation_energy_eV": {"r²SCAN": 0.43, "HSE06": 0.24, "DD-PBE0": -0.32, "HISS": -0.13, "HSE06, relaxed": 0.22}, "of_which_the_images'_correction_in_r²SCAN_eV": 0.12, "to_add_for_a_free_energy_eV": {"for its H, against 0.05 bar of H₂": {"100 °C": 0.33}}}, {"charge": "−1", "searched_as": "a hydroxyl beside two trapped electrons", "starting_structures": "88, of which 12 gave electrons to the conduction band, 25 went to another place or bonding and 1 trapped their charge elsewhere in the film", "hydrogen_is": "a hydroxyl", "hydrogen": [{"nearest_O_Å": 0.996, "next_O_Å": 1.71, "between_those_O_Å": 2.67, "nearest_O's_metals": "Ga at 1.85 Å (4 O), Ga at 1.90 Å (4 O)", "Bader_charge_e": 0.64}], "trapped_electrons": {"of_the_highest_filled_level": "Ga with 3 O has 26% (and gains 0.78 e), Zn with 3 O has 23% (and gains 0.42 e)", "closest_of_those_metals": "Ga–Zn at 2.37 Å, against 3.31 in the perfect film"}, "from_the_chosen_site_Å": 2.86, "film's_change": {"furthest_move": "O by 2.00 Å", "move_over_0.5_Å": "5 O, 2 Zn and 1 Ga", "bonds_broken": "3 Ga–O and 2 Zn–O", "bonds_made": "3 Ga–O and 1 Zn–O"}, "atoms_within_3.5_Å_xyz": "H 0.00 0.00 0.00; O -0.82 0.49 0.28; O 1.45 -0.44 -0.79; Ga -1.76 -0.38 1.61; Ga -1.71 1.23 -1.23; O -0.28 0.95 -2.33; O -0.10 -2.61 -0.34; Ga 1.58 1.30 -1.68; Ga 1.19 -2.09 -1.54; O -0.58 -1.52 2.39; O 2.45 1.65 -0.01; Ga 2.95 -0.22 0.32; O 0.96 1.03 2.74; Zn 0.66 -2.84 1.48; O -3.12 -1.14 0.66; O 2.54 -2.11 0.93; O -1.71 2.94 -0.67", "H's_wavenumbers_cm⁻¹": [3097, 1210, 845], "trapped_electrons'_Kohn–Sham_level_eV": {"r²SCAN": -1.07, "HSE06": -1.82, "DD-PBE0": -3.0, "HISS": -2.46, "HSE06, relaxed": -1.81}, "formation_energy_eV": {"r²SCAN": 0.15, "HSE06": -0.08, "DD-PBE0": -0.62, "HISS": -0.41, "HSE06, relaxed": -0.11}, "of_which_the_images'_correction_in_r²SCAN_eV": 0.13, "relaxed_at_+1,_in_r²SCAN_at_the_lower_cutoff": {"over_the_form_given_at_+1_eV": 1.24, "film's_furthest_atom_from_its_first_place_Å": 1.82}}], "level_(+1/−1)_from_the_conduction_edge_eV": {"r²SCAN": 0.19, "HSE06": -0.05, "DD-PBE0": -0.59, "HISS": -0.37, "HSE06, relaxed": -0.08}, "that_level_with_each_form_at_−1_eV": {"searched as H⁻ on metal": {"r²SCAN": 0.33, "HSE06": 0.11, "DD-PBE0": -0.44, "HISS": -0.24, "HSE06, relaxed": 0.09}, "searched as a hydroxyl beside two trapped electrons": {"r²SCAN": 0.19, "HSE06": -0.05, "DD-PBE0": -0.59, "HISS": -0.37, "HSE06, relaxed": -0.08}}, "that_level_with_the_lower_forms_one_hop_away_eV": {"r²SCAN": 0.24, "HSE06": 0.01, "DD-PBE0": -0.52, "HISS": -0.28, "HSE06, relaxed": -0.01}, "stable_charge_at_the_conduction_edge,_before_any_hop": {"r²SCAN": "+1", "HSE06": "−1", "DD-PBE0": "−1", "HISS": "−1", "HSE06, relaxed": "−1"}, "those_methods_agree_on_it": false, "notes": ["At charge +1, the film doesn't go back once the defect is undone, but in r²SCAN stays 0.16 eV over where it began.", "In HSE06, the other charge is the stable one after that hop.", "In the second form at −1, the film doesn't go back once the defect is undone, but in r²SCAN stays 1.14 eV over where it began."], "note_on_the_runs": "A run of rough relaxations has up to four, with the time of all and the steps of the longest.", "run_times": ["rough r²SCAN relaxations of a search, in our DFT code, 58 runs (168 to 169 atoms): 66 to 2,073 s each on 4 vCPUs (AMD EPYC, Intel Xeon).", "relaxations with a learned potential, and not DFT, 2 runs (169 atoms): 6 to 8 s each on one shared H100.", "r²SCAN relaxation and single point, in our DFT code, 6 runs (168 to 169 atoms): 171 to 1,452 s each on 8 vCPUs (AMD EPYC, Intel Xeon).", "single points in HSE06, DD-PBE0, HISS, with the search for lower states, in our DFT code, 4 runs (168 to 169 atoms): 39 to 57 s each on one H100.", "HSE06 relaxation and single point, in our DFT code, 4 runs (168 to 169 atoms): 20 to 43 s each on one H100.", "r²SCAN force constants by finite differences, in our DFT code, 3 runs (169 atoms): 224 to 736 s each on 8 vCPUs (AMD EPYC, Intel Xeon).", "the molecule H₂ in each method, in our DFT code (2 atoms): 56 s on one H200.", "single points in r²SCAN, HSE06, DD-PBE0, HISS, with the search for lower states, in our DFT code (168 atoms): 125 s on one H100.", "single points in HSE06, with the search for lower states, in our DFT code (168 atoms): 35 s on one H100."]}